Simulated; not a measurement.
{"formula": "AuZnGe", "space_group": "F-43m", "property": "relaxed structure and formation energy", "method": {"name": "r²SCAN", "program": "our DFT code", "known_error": "On alloys and other crystals with few anions or none in our tests, it missed measured formation enthalpies by 0.05 eV per atom and volumes by 1.5% on average. Its competing phases and elements may have used any of our builds. Put on one zero, their energies agreed within 0.13 meV per atom in nine of ten, but about one magnetic run in fifty ended in another state."}, "notes": ["A learned potential took the relaxation's first steps, and DFT finished it. No distortion of lower symmetry was looked for, except any that an order of spins or orbitals brings, so the crystal may be unstable against one.", "The values with spin–orbit coupling rest on a further run, with no atom moved. All the others leave it out. In our tests on six compounds, our DFT code and VASP differed by 0.01 eV per atom on average in the coupling's effect on the formation energy.", "The hull is built from a list of measured and predicted phases of these elements, in the same method. Most of those were relaxed by a learned potential and then loosely by DFT, which in a few left the potential's cell as it was.", "In our tests the cohesive energies of 22 transition metals missed by 0.4 eV per atom on average, and a compound carries its elements' errors in proportion.", "The states at the Fermi level are averaged over about 0.1 eV.", "The formation energy is relative to fcc Au, hcp Zn and diamond Ge.", "Our list of phases has no other structure of this formula, so none was compared."], "values": {"formation_energy_eV_per_atom": -0.057, "energy_above_hull_meV_per_atom": 97, "cohesive_energy_eV_per_atom": 2.98, "band_gap_eV": 0.0, "states_at_fermi_level_per_eV_per_atom": 0.27, "unenhanced_sommerfeld_coefficient_mJ_per_K2_per_mol_of_atoms": 0.64, "density_g_per_cm3": 9.92, "volume_Å3_per_atom": 18.69, "magnetic_order": "none", "formation_energy_with_spin_orbit_eV_per_atom": -0.081, "band_gap_with_spin_orbit_eV": 0.0, "states_at_fermi_level_with_spin_orbit_per_eV_per_atom": 0.28, "dimensions_of_bonding": 3, "is_polar": false, "nearest_neighbours_Å": {"Au–Ge": 2.63, "Au–Zn": 2.63}, "neighbours": {"Au": "4 Ge at 2.63 Å and 4 Zn at 2.63 Å", "Zn": "4 Au at 2.63 Å and 6 Ge at 3.04 Å", "Ge": "4 Au at 2.63 Å and 6 Zn at 3.04 Å"}, "lowest_mixture_of_other_formulas": [{"formula": "AuZn", "space_group": "P2_13", "share_of_atoms": 0.667, "formation_energy_eV_per_atom": -0.232, "structure_is_by_analogy": true}, {"formula": "Ge", "share_of_atoms": 0.333}], "energy_above_that_mixture_meV_per_atom": 97}, "structure": {"cell": {"a": 6.076}, "sites": [["Au", "4a", 0, 0, 0], ["Zn", "4c", 0.25, 0.25, 0.25], ["Ge", "4d", 0.75, 0.75, 0.75]], "relaxed_in": "r²SCAN", "before_relaxation": {"source": "a calculated one from the Alexandria database", "space_group": "F-43m", "cell": {"a": 6.171}, "sites": [["Au", "4a", 0, 0, 0], ["Zn", "4c", 0.25, 0.25, 0.25], ["Ge", "4d", 0.75, 0.75, 0.75]]}}, "notes_on_the_results": {"notes": ["The AuZn in the mixture lies 10 meV per atom below a measured form, which is in space group Pm-3m (COD 1510322).", "No lower state came from starting with parallel spins."]}, "run_times": {"relaxation_and_ground_state": ["The learned potential PET-MAD, first guess at the structure, which DFT may not use (3 atoms): 8 s on 4 vCPUs (Intel Xeon).", "Our DFT code, r²SCAN single point, 4 runs (3 atoms): from 5 s (6×6×6 k-mesh, spin-polarised) to 7 s (8×8×8 k-mesh, spin-polarised, light settings) on 4 vCPUs (AMD EPYC), summing to 22 s.", "Our DFT code, r²SCAN relaxation, 2 runs (3 atoms, 4 steps): 7 s (9×9×9 k-mesh) and 13 s (16×16×16 k-mesh) on 4 vCPUs (AMD EPYC).", "Our DFT code, r²SCAN single point with band energies (3 atoms, 9×9×9 k-mesh, bands at 132 k-points): 8 s on 4 vCPUs (AMD EPYC).", "Our DFT code, r²SCAN single point with density of states (3 atoms, 14×14×14 k-mesh): 10 s on 4 vCPUs (AMD EPYC).", "Our DFT code, r²SCAN+SOC single point with density of states (3 atoms, 14×14×14 k-mesh): 11 s on 16 vCPUs (AMD EPYC).", "Together these used 7.5 vCPU-minutes."]}}